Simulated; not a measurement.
{"fragment": "CH3N(CH)CH2", "formula": "C3H6N", "face": "δ-Ni₂Si(100)", "about": "Part of a network of reactions for the thermal atomic layer deposition of Ni2Si on itself. The slab was cut from the crystal at rev-vdW-DF2's lattice (a = 5.016, b = 3.715, c = 7.040 Å), and is 6.9 Å thick, with its lowest 44% of atoms held and Ni outermost. In rev-vdW-DF2 it had the lowest surface energy, by only 1 to 3%, of 57 endings of 9 low-index faces that aren't polar, each in its smallest cell, at chemical potentials midway between those of the film's equilibria with its two neighbouring solids. In rev-vdW-DF2's tests of this slab with Cl, CO and an adatom, a finer k-mesh than the energies' moved an energy of adsorption by up to 0.007 eV (0.5%), a wider cell (where the site was the same) by 0.009 eV (0.7%), and more held layers by 0.07 eV (5.0%), where the percentages are of those energies' mean size. The film is taken to be this form of the crystal, though it may grow in another, or be amorphous.", "method": "Plane-wave PAW DFT. rev-vdW-DF2 made the structures and vibrations, from starts that learned potentials proposed, and r²SCAN+rVV10, optB88-vdW and RPBE are single points on those structures. optB88-vdW is close kin to rev-vdW-DF2, so their agreement shows little, and RPBE has no dispersion, so it binds large fragments too weakly. A star marks what is adsorbed. Each fragment is alone in its cell on a clean face, where a film that grows is crowded and rough. Energies are electronic, with no zero-point energy unless they say so. The slab is Ni48Si24, with its lowest 32 atoms held, in a cell of 1.05 nm² by 25 Å, with a dipole correction. Its k-mesh is 2×2 shifted for structures and 3×3 for energies, which are extrapolated from a Gaussian smearing of 0.2 eV. Each energy had a search for lower electronic states. rev-vdW-DF2's also tested for a magnet, and the other methods have spin only where it found one. Free molecules and solids were relaxed in rev-vdW-DF2 too, in cells and meshes of their own, and each method has one cutoff for them and the slab. Atoms count as bonded within 1.22 times the sum of their covalent radii plus 0.1 Å, and hollows of different stacking aren't told apart. Wavenumbers are with the slab held still, so by the reduced mass the stretch of a bond to one of its atoms is too low, by up to about half where that atom is much the lighter.", "search": "The learned potential PET-MAD relaxed 112 starts, which were made by docking it at random sites. It then tried 64 changes to the lowest. Another learned potential relaxed 144 more starts. DFT relaxed 5 of the proposed structures.", "known_errors": ["Against 9 binding energies of H, O and small molecules on Ru, Rh and Ir, derived from measurements, the mean absolute error was 0.33 eV (29% of the mean size) in rev-vdW-DF2, 0.49 (43%) in r²SCAN+rVV10, 0.33 (29%) in optB88-vdW and 0.29 (25%) in RPBE. In rev-vdW-DF2, all of them were too strong. RPBE's error is mostly that of NH₃ and two alkanes, which it binds too weakly or not at all. In rev-vdW-DF2, 7 differences between them of over 0.2 eV (0.61 on average) were 25% off, and 100% had the right sign. So rev-vdW-DF2 missed our pass mark (0.2 eV and 25%, with differences under 50% off and 85% right in sign). Trends between faces are barely tested. No measured case had a halogen, a precursor or a large ligand, or was on Mo or a compound.", "A random 75 early fragments were searched again, about three times as hard and from another seed. In rev-vdW-DF2 that found a state over 0.1 eV lower (3% of a mean formation energy) in 6 of them, by at most 0.8 eV. The larger ones among them had had about 50 to 65 starts on PET-MAD, where later ones have 112."], "first_starts_that_became_something_else_on_PET-MAD": {"cyclo[CH2CHN(CH3)]*": 3}, "formation_energy_eV": {"reaction": "3 CH4(g) + NH3(g) → CH3N(CH)CH2* + 4.5 H2(g)", "rev-vdW-DF2": 3.0, "r²SCAN+rVV10": 3.33, "optB88-vdW": 2.98, "RPBE": 4.3, "range": "1.32 eV, 39% of their mean size (0.35 eV without RPBE)", "signs": "agree"}, "in_rev-vdW-DF2": {"bonded": "C to 1 Ni (×2)", "bonds_to_the_slab_Å": {"C1–Ni(s)": [1.86], "C4–Ni(s)": [1.98]}, "own_bonds_Å": {"C1–N3": 1.32, "N3–C4": 1.45, "N3–C7": 1.47}, "bader_charge_e": -0.16, "bader_charges_e": {"C1": 0.34, "N3": -1.13, "C4": 0.14, "C7": 0.32}, "work_function_eV": {"clean": 4.95, "with_it": 4.06}, "d_band_centre_of_the_bonded_atoms_when_clean_eV": -1.33, "largest_move_of_a_slab_atom_Å": 0.16, "wavenumbers_cm-1": "57 93 154 160 199 310 343 439 544 614 664 814 842 987 1072 1096 1113 1208 1315 1378 1401 1429 1444 1487 2939 2957 2974 3002 3024 3058", "poses_and_their_eV_above_it_on_the_structures_mesh": [["C to 1 Ni (×2)", 0.0], ["C to 1 Ni (×2)", 0.06], ["C to 1 Ni; C to 1 Si", 0.1], ["C to 2 Ni; N to 1 Ni; C to 1 Ni", 0.23]], "structure_Å": "C1 0.00 0.00 1.76; H2 0.01 0.93 2.34; N3 0.77 -0.92 2.31; C4 0.84 -2.28 1.81; H5 1.42 -2.90 2.51; H6 -0.19 -2.67 1.74; C7 1.69 -0.61 3.41; H8 1.59 0.45 3.68; H9 1.48 -1.25 4.28; H10 2.72 -0.80 3.06; Ni(s) -0.82 0.02 0.09; Ni(s) 1.75 -2.52 0.06"}, "run_times": ["a search for a fragment's poses with the learned potential PET-MAD (82 atoms): 472 s on 16 vCPUs (AMD EPYC).", "relaxations with a learned potential, and not DFT (82 atoms): 23 s on one shared H100.", "rev-vdW-DF2 relaxation of a slab, 6 runs (72 to 82 atoms): 23 to 473 s each on 16 vCPUs (AMD EPYC, Intel Xeon).", "rev-vdW-DF2 single point on a slab, with a search for lower electronic states, 3 runs (72 to 82 atoms): 17 to 410 s each on 16 vCPUs (AMD EPYC, Intel Xeon).", "r²SCAN+rVV10 single point on a slab, with a search for lower electronic states, 2 runs (72 to 82 atoms): 100 to 501 s each on 16 vCPUs (AMD EPYC, Intel Xeon).", "optB88-vdW single point on a slab, with a search for lower electronic states, 2 runs (72 to 82 atoms): 37 to 53 s each on 16 vCPUs (AMD EPYC).", "RPBE single point on a slab, with a search for lower electronic states, 2 runs (72 to 82 atoms): 30 to 44 s each on 16 vCPUs (AMD EPYC).", "rev-vdW-DF2 force constants of an adsorbate by finite differences in the DFT code, 2 runs (82 atoms): 427 to 492 s each on 16 vCPUs (AMD EPYC)."]}